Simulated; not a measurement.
{"formula": "BaMg2Sn4", "space_group": "Immm", "property": "electric field gradients and quadrupole couplings", "method": {"name": "r²SCAN", "program": "dft", "known_error": "In our tests on 74 crystals, 83 quadrupole couplings of various elements lay typically 10% from the measured ones, and within 25% four times in five, though small ones can be far off."}, "notes": ["The gradients are for atoms at rest. Vzz is the tensor's principal value of largest size. A coupling is the size of eQVzz/h, for the isotope's tabulated quadrupole moment Q (Stone, IAEA, INDC(NDS)-0833, 2021). A site's number counts its element's sites in the structure's order.", "Spin–orbit coupling is left out, which can move the gradients at and beside Sn. In our tests it moved some heavy elements' by next to nothing, and Bi's in Bi₂Se₃ by over half.", "The remaining notes are on the crystal's structure and ground state.", "r²SCAN puts grey tin, the reference for Sn, about 0.1 eV per atom too far below white tin, the metal (against the real difference in Mehl et al., arXiv:2010.07168). So a metal's formation energy can be about 0.1 eV too high for each Sn atom, as our fit to measured intermetallics also finds, with a wide scatter. That changes its energy above the hull only where elemental Sn is a competing phase."], "caution": "Some of these results are doubtful; see the notes after them.", "structure": {"cell": {"a": 4.416, "b": 4.597, "c": 20.744}, "sites": [["Ba", "2a", 0, 0, 0], ["Mg", "4j", 0.5, 0, 0.1792], ["Sn", "4i", 0, 0, 0.4113], ["Sn", "4j", 0.5, 0, 0.3195]], "relaxed_in": "r²SCAN", "starting_structure": "a calculated one from the Alexandria database"}, "values": {"sites": {"Ba": {"Vzz_1e21_V_per_m2": -3.65, "asymmetry": 0.55, "isotope": "137Ba", "quadrupole_coupling_size_MHz": 20.8, "highest_NQR_line_MHz": 10.9}, "Mg": {"Vzz_1e21_V_per_m2": 0.75, "asymmetry": 0.35, "Vzz_axis": "along a", "isotope": "25Mg", "quadrupole_coupling_size_MHz": 3.63, "highest_NQR_line_MHz": 1.06}, "Sn1": {"Vzz_1e21_V_per_m2": -10.0, "asymmetry": 0.13}, "Sn2": {"Vzz_1e21_V_per_m2": -3.33, "asymmetry": 0.05}}}, "ground_state": {"method": "r²SCAN", "program": "dft", "energy_above_hull_meV_per_atom": 91, "magnetic_order": "none"}, "notes_on_the_results": {"notes": ["At Ba, Sn1 and Sn2, a coarser mesh of k-points may change the gradient by up to a quarter, or by 0.04 × 10²¹ V/m² where it is small."]}, "run_times": {"this_property": ["r²SCAN single point with electric field gradients, 2 runs (7 atoms): 14 s (945 k-points) and 16 s (1,920 k-points) on 16 vCPUs (AMD EPYC)."]}}